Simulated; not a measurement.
{"formula": "LaIrP", "space_group": "I4_1md", "property": "relaxed structure and formation energy", "method": {"name": "r²SCAN", "program": "dft", "known_error": "On compounds other than oxides and halides in our tests, it missed measured formation enthalpies by 0.06 eV per atom and volumes by 1.6% on average. Its competing phases and elements may have used one too. Put on one zero, their energies agreed within 0.13 meV per atom in nine of ten, but about one magnetic run in fifty ended in another state."}, "notes": ["A learned potential took the relaxation's first steps, and DFT finished it. No distortion of lower symmetry was looked for, except any that an order of spins or orbitals brings, so the crystal may be unstable against one.", "The values with spin–orbit coupling rest on a further run, with no atom moved. All the others leave it out.", "The hull is built from a list of measured and predicted phases of these elements, in the same method. Most of those were relaxed by a learned potential and then loosely by DFT, which in a few left the potential's cell as it was.", "In our tests the cohesive energies of 22 transition metals missed by 0.4 eV per atom on average, and a compound carries its elements' errors in proportion.", "The states at the Fermi level are averaged over about 0.1 eV.", "The formation energy is relative to double hcp La, fcc Ir and black P (measured enthalpies usually start from red P or else from white P, which lies higher).", "A real form can lie above another if it is made at high pressure or temperature. DFT can also misrank two forms, as r²SCAN puts rutile above anatase, and hcp Co above bcc."], "structure": {"cell": {"a": 4.161, "c": 14.307}, "sites": [["La", "4a", 0, 0, 0], ["Ir", "4a", 0, 0, 0.4115], ["P", "4a", 0, 0, 0.5788]], "relaxed_in": "r²SCAN", "before_relaxation": {"source": "a calculated one from the Materials Project", "space_group": "I4_1md", "cell": {"a": 4.161, "c": 14.304}, "sites": [["La", "4a", 0, 0, 0], ["Ir", "4a", 0, 0, 0.4113], ["P", "4a", 0, 0, 0.5789]]}}, "values": {"formation_energy_eV_per_atom": -1.324, "energy_above_hull_meV_per_atom": 36, "cohesive_energy_eV_per_atom": 6.14, "band_gap_eV": 0.0, "states_at_fermi_level_per_eV_per_atom": 0.53, "unenhanced_sommerfeld_coefficient_mJ_per_K2_per_mol_of_atoms": 1.25, "density_g_per_cm3": 9.71, "volume_Å3_per_atom": 20.64, "magnetic_order": "none", "formation_energy_with_spin_orbit_eV_per_atom": -1.315, "band_gap_with_spin_orbit_eV": 0.0, "states_at_fermi_level_with_spin_orbit_per_eV_per_atom": 0.57, "dimensions_of_bonding": 3, "is_polar": true, "nearest_neighbours_Å": {"Ir–P": 2.39, "La–Ir": 3.11}, "neighbours": {"La": "6 Ir (2 at 3.11 and 4 at 3.20 Å) and 6 P (4 at 3.15 and 2 at 3.21 Å) [LaP₆ trigonal prism]", "Ir": "3 P at 2.39 Å and 6 La (2 at 3.11 and 4 at 3.20 Å) [IrP₃ trigonal plane]", "P": "3 Ir at 2.39 Å and 6 La (4 at 3.15 and 2 at 3.21 Å)"}, "lowest_mixture_of_other_formulas": [{"formula": "LaIr2P", "space_group": "P6_222", "share_of_atoms": 0.667, "formation_energy_eV_per_atom": -1.095, "structure_is_from": "our own calculations"}, {"formula": "LaP", "space_group": "Fm-3m", "share_of_atoms": 0.333, "formation_energy_eV_per_atom": -1.823, "structure_is_from": "the Materials Project"}], "energy_above_that_mixture_meV_per_atom": 13}, "measured": ["Measured: band gap 0 eV (a metal, no gap)."], "notes_on_the_results": {"notes": ["Through its 6 P, La shares faces with 2 La, edges with 6 La and 6 Ir, and corners with 12 La (La–P–La 134 to 138°) and 6 Ir. Through its 3 P, Ir shares edges with 6 La, and corners with 6 La and 6 Ir (Ir–P–Ir 120 to 121°).", "The crystal lies 36 meV per atom above another structure of this formula, one from Alexandria in space group P2_13. That structure has a formation energy of −1.361 eV per atom and 20.9 Å³ per atom, and is listed with 12 atoms in its primitive cell. On its own mesh of k-points, that structure's gap is zero in r²SCAN.", "The relaxed crystal is itself among the listed phases, one from the Materials Project, and the Materials Project or the COD lists a sample in its space group.", "No lower state came from starting with parallel or opposed spins."]}, "run_times": {"relaxation_and_ground_state": ["r²SCAN single point, 8 runs (6 atoms): from 8 s (243 k-points, light settings) to 16 s (800 k-points) on 4 vCPUs, summing to 91 s.", "r²SCAN single point, 2 runs (spin-polarised, light settings): 15 s (12 atoms, 144 k-points) and 23 s (24 atoms, 72 k-points) on 16 vCPUs (AMD EPYC).", "r²SCAN relaxation (6 atoms, 400 k-points, 6 steps): 21 s on 4 vCPUs (AMD EPYC).", "r²SCAN single point with band energies (6 atoms, 400 k-points, bands at 172 k-points): 22 s on 4 vCPUs (AMD EPYC).", "r²SCAN single point with density of states (6 atoms, 147 k-points, 1,176-point k-mesh for the density of states): 11 s on 4 vCPUs (AMD EPYC).", "r²SCAN+SOC single point with density of states (6 atoms, 147 k-points, 1,176-point k-mesh for the density of states): 14 s on 16 vCPUs (AMD EPYC).", "Together these used 24 vCPU-minutes."]}}